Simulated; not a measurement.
{"material": "amorphous Sr₀.₉La₀.₁O₀.₉N₀.₁ on GaN", "family": "amorphous insulators on GaN and silicon carbide", "design": {"channel": "GaN", "host": "Sr", "guest": "La", "share": 0.1, "nitrogen": 0.1}, "what": "one cell of amorphous Sr₀.₉La₀.₁O₀.₉N₀.₁", "formula": "La5Sr45N5O45", "method": "Quenched from the melt with the learned potential PET-MAD, which also gave the vibrations, and relaxed with its cell in r²SCAN (our DFT code). The gap with vibrations is from one snapshot, so its difference from the gap at rest is noisy. A gap is at Γ. It passes over one filled level for every 20 anions, and up to as many empty ones that are spread over fewer than ten atoms. The optical permittivity is from r²SCAN in VASP.", "check_against_measurements": {"summary": "Barriers for holes were compared with 18 photoemission values from three groups, mostly of simple oxides on GaN. A change of insulator within one group's values was 0.63 eV off, against 1.03 eV for predicting no change, but among the metal oxides alone it was hardly better than predicting no change. Barriers for electrons failed the same check (1.6 eV off, no better than no change), and oxynitrides, the interface's own dipole and the other properties are unchecked.", "properties": {"barrier for holes": {"bar": "missed, with an error in a change of 0.63 eV, where 0.5 was allowed and predicting no change gives 1.03", "least_change_taken_as_resolved": "0.65 eV"}}, "failed": {"barrier for electrons": "an error in a change of 1.63 eV, against a bar of 0.50 and 1.60 for predicting no change"}}, "caveats": ["By our own rule, a cell is partly crystallised if its cations' strongest Bragg peak is over half a perfect crystal's. Glassy ones have 0.15 to 0.4 of it, and some lie between.", "The hybrid's gaps of these glasses can miss those of real films by about 2 eV either way. Silica's is 9.9 eV against a measured 8.9 (Afanas'ev and Stesmans, 2000), and MgO's barriers on GaN are 2.3 eV for holes and 0.1 for electrons, against a measured 1.2 and 2.8 (Supardan and colleagues, 2019)."], "caution": "Some of these results are doubtful; see the notes after them.", "quench_ps": 13.8, "partly_crystallised": false, "gap_ev": {"r2scan": 1.128, "hse06": 1.626, "dielectric_dependent_pbe0": 1.697, "dielectric_dependent_pbe0_with_vibrations": 1.925}, "cations": {"La": {"anions_around": 5.0, "median_bond_angstrom": 2.379}, "Sr": {"anions_around": 4.756, "median_bond_angstrom": 2.502}}, "largest_force_left_ev_angstrom": 0.054, "structure_from_learned_potential": {"lattice_angstrom": [[12.845, 0.0, 0.0], [0.0, 12.845, 0.0], [0.0, 0.0, 12.845]], "sites_fractional": [["Sr", 0.0728, 0.6648, 0.0042], ["Sr", 0.1058, 0.9478, 0.3564], ["O", 0.2755, 0.7573, 0.6523], ["La", 0.5299, 0.1092, 0.4994], ["Sr", 0.6232, 0.7952, 0.4835], ["O", 0.018, 0.1446, 0.2075], ["Sr", 0.5799, 0.7305, 0.2198], ["Sr", 0.9865, 0.5782, 0.7674], ["O", 0.2592, 0.2489, 0.596], ["O", 0.6155, 0.4125, 0.9499], ["Sr", 0.4459, 0.8219, 0.6622], ["N", 0.3965, 0.9808, 0.5358], ["Sr", 0.8539, 0.7269, 0.2038], ["Sr", 0.5869, 0.4699, 0.1218], ["O", 0.9079, 0.9411, 0.3312], ["Sr", 0.2845, 0.1514, 0.4308], ["O", 0.3915, 0.4872, 0.8541], ["Sr", 0.3989, 0.3276, 0.9635], ["Sr", 0.5332, 0.5412, 0.4943], ["O", 0.706, 0.1332, 0.4331], ["Sr", 0.9072, 0.0342, 0.5071], ["Sr", 0.2185, 0.1055, 0.8573], ["Sr", 0.2997, 0.5741, 0.7147], ["O", 0.0749, 0.2239, 0.8373], ["O", 0.4837, 0.8968, 0.1809], ["O", 0.0086, 0.8095, 0.1113], ["O", 0.0293, 0.3475, 0.5126], ["O", 0.1213, 0.969, 0.7571], ["Sr", 0.317, 0.5658, 0.0267], ["O", 0.0457, 0.7462, 0.8345], ["Sr", 0.1647, 0.71, 0.5108], ["O", 0.9189, 0.6719, 0.6106], ["La", 0.0417, 0.2482, 0.3646], ["O", 0.9966, 0.5124, 0.9466], ["La", 0.8652, 0.2409, 0.1511], ["Sr", 0.2092, 0.9656, 0.5973], ["Sr", 0.6487, 0.2428, 0.0097], ["Sr", 0.19, 0.1306, 0.1358], ["Sr", 0.8895, 0.781, 0.4487], ["Sr", 0.4438, 0.0829, 0.1943], ["O", 0.1326, 0.5335, 0.6368], ["O", 0.6667, 0.4072, 0.4298], ["Sr", 0.7252, 0.9881, 0.3102], ["Sr", 0.4089, 0.3058, 0.686], ["Sr", 0.8976, 0.1666, 0.8541], ["Sr", 0.0675, 0.5184, 0.2554], ["O", 0.3822, 0.2015, 0.8379], ["O", 0.0549, 0.8668, 0.5211], ["O", 0.7711, 0.5649, 0.8108], ["O", 0.2758, 0.7382, 0.9843], ["O", 0.4554, 0.1887, 0.3503], ["O", 0.9437, 0.368, 0.2624], ["O", 0.8731, 0.2982, 0.9892], ["N", 0.2087, 0.9833, 0.0171], ["O", 0.0939, 0.099, 0.4751], ["O", 0.3837, 0.4689, 0.5831], ["O", 0.7327, 0.092, 0.1512], ["Sr", 0.9465, 0.9828, 0.1527], ["La", 0.7177, 0.9806, 0.0026], ["Sr", 0.0393, 0.9178, 0.9339], ["O", 0.6601, 0.0897, 0.881], ["Sr", 0.7253, 0.0356, 0.6947], ["O", 0.7213, 0.3465, 0.1735], ["N", 0.8758, 0.0077, 0.9695], ["O", 0.1686, 0.5497, 0.4052], ["Sr", 0.3141, 0.6217, 0.3019], ["Sr", 0.0735, 0.3469, 0.9707], ["Sr", 0.1958, 0.8142, 0.1498], ["O", 0.2731, 0.0355, 0.2784], ["Sr", 0.9777, 0.8494, 0.6897], ["Sr", 0.494, 0.0732, 0.7897], ["O", 0.4153, 0.5134, 0.1773], ["O", 0.1848, 0.6136, 0.1527], ["O", 0.2265, 0.7932, 0.3432], ["O", 0.7201, 0.7994, 0.3216], ["O", 0.9231, 0.6165, 0.3417], ["O", 0.402, 0.9155, 0.8193], ["O", 0.5837, 0.6679, 0.6304], ["Sr", 0.3861, 0.8892, 0.003], ["Sr", 0.3881, 0.8823, 0.3579], ["O", 0.7219, 0.5995, 0.1561], ["O", 0.2071, 0.308, 0.3488], ["Sr", 0.8089, 0.4822, 0.973], ["N", 0.8645, 0.1491, 0.6567], ["Sr", 0.6227, 0.2663, 0.3083], ["O", 0.4865, 0.6934, 0.378], ["Sr", 0.7422, 0.2734, 0.568], ["Sr", 0.7543, 0.704, 0.697], ["Sr", 0.0636, 0.2167, 0.6476], ["La", 0.2166, 0.4127, 0.5162], ["N", 0.5035, 0.9327, 0.5145], ["O", 0.2398, 0.3131, 0.0673], ["O", 0.7961, 0.8834, 0.5931], ["O", 0.5778, 0.1896, 0.6509], ["Sr", 0.981, 0.5276, 0.508], ["Sr", 0.347, 0.3417, 0.2216], ["O", 0.4941, 0.2573, 0.1212], ["Sr", 0.229, 0.8212, 0.8221], ["Sr", 0.5819, 0.5225, 0.8102], ["Sr", 0.7893, 0.4801, 0.2991]]}, "structure_after_r2scan": {"lattice_angstrom": [[12.362, 0.113, 0.188], [0.113, 12.846, 0.279], [0.188, 0.279, 13.396]], "sites_fractional": [["Sr", 0.0483, 0.6627, 0.0036], ["Sr", 0.1136, 0.9633, 0.3459], ["O", 0.2825, 0.7266, 0.6749], ["La", 0.5544, 0.0464, 0.512], ["Sr", 0.5937, 0.7667, 0.4721], ["O", 0.0247, 0.1449, 0.2181], ["Sr", 0.5756, 0.7187, 0.2181], ["Sr", 0.9767, 0.5736, 0.7695], ["O", 0.2537, 0.227, 0.5783], ["O", 0.6145, 0.4076, 0.9584], ["Sr", 0.4466, 0.813, 0.6874], ["N", 0.3688, 0.965, 0.5156], ["Sr", 0.8526, 0.7352, 0.2226], ["Sr", 0.5906, 0.4665, 0.1283], ["O", 0.924, 0.9193, 0.3072], ["Sr", 0.3166, 0.1503, 0.4098], ["O", 0.3841, 0.4999, 0.8705], ["Sr", 0.4091, 0.3281, 0.9499], ["Sr", 0.5342, 0.5234, 0.5082], ["O", 0.7293, 0.1251, 0.4416], ["Sr", 0.907, 0.0577, 0.511], ["Sr", 0.2063, 0.0927, 0.8563], ["Sr", 0.2872, 0.5442, 0.7212], ["O", 0.0769, 0.2317, 0.8283], ["O", 0.5012, 0.8933, 0.1534], ["O", 0.9632, 0.8129, 0.0841], ["O", 0.0423, 0.3721, 0.4804], ["O", 0.1142, 0.9649, 0.7558], ["Sr", 0.3123, 0.5817, 0.0238], ["O", 0.0337, 0.7423, 0.8355], ["Sr", 0.2454, 0.764, 0.4992], ["O", 0.9194, 0.6777, 0.6163], ["La", 0.0639, 0.2577, 0.3584], ["O", 0.9964, 0.5098, 0.9379], ["La", 0.8818, 0.2551, 0.1595], ["Sr", 0.1941, 0.0257, 0.5966], ["Sr", 0.6611, 0.2407, 0.0363], ["Sr", 0.1926, 0.1399, 0.1244], ["Sr", 0.9039, 0.7921, 0.4542], ["Sr", 0.4735, 0.0926, 0.1698], ["O", 0.1194, 0.4719, 0.659], ["O", 0.6603, 0.3951, 0.4387], ["Sr", 0.7359, 0.9905, 0.309], ["Sr", 0.4085, 0.2642, 0.6685], ["Sr", 0.8951, 0.1844, 0.8475], ["Sr", 0.0721, 0.5261, 0.285], ["O", 0.3731, 0.2026, 0.8329], ["O", 0.0807, 0.873, 0.5109], ["O", 0.7727, 0.5661, 0.8115], ["O", 0.2605, 0.7539, 0.9908], ["O", 0.5118, 0.0986, 0.3496], ["O", 0.9577, 0.3782, 0.2542], ["O", 0.8741, 0.2968, 0.9938], ["N", 0.1512, 0.992, 0.0239], ["O", 0.0958, 0.108, 0.4543], ["O", 0.3907, 0.4408, 0.5999], ["O", 0.7602, 0.0796, 0.1449], ["Sr", 0.9526, 0.9938, 0.1364], ["La", 0.6936, 0.9666, 0.0217], ["Sr", 0.9943, 0.9127, 0.9137], ["O", 0.5576, 0.0845, 0.9944], ["Sr", 0.7561, 0.0231, 0.7173], ["O", 0.7252, 0.3409, 0.1959], ["N", 0.8109, 0.0075, 0.9004], ["O", 0.1905, 0.5765, 0.4292], ["Sr", 0.3149, 0.6361, 0.2924], ["Sr", 0.0827, 0.349, 0.9568], ["Sr", 0.1622, 0.8138, 0.1379], ["O", 0.2933, 0.0659, 0.2567], ["Sr", 0.9993, 0.838, 0.6731], ["Sr", 0.5023, 0.0716, 0.8239], ["O", 0.4194, 0.5421, 0.1655], ["O", 0.1633, 0.6148, 0.1532], ["O", 0.2431, 0.8131, 0.3071], ["O", 0.7026, 0.8074, 0.3244], ["O", 0.9216, 0.6211, 0.3575], ["O", 0.3827, 0.9304, 0.827], ["O", 0.5801, 0.6596, 0.6358], ["Sr", 0.3773, 0.8972, 0.0051], ["Sr", 0.401, 0.9128, 0.3212], ["O", 0.724, 0.5979, 0.1741], ["O", 0.2399, 0.3252, 0.349], ["Sr", 0.8071, 0.4823, 0.9693], ["N", 0.8734, 0.1693, 0.6563], ["Sr", 0.6208, 0.2569, 0.3268], ["O", 0.4844, 0.6619, 0.3771], ["Sr", 0.726, 0.2631, 0.5717], ["Sr", 0.7496, 0.7119, 0.6992], ["Sr", 0.0573, 0.275, 0.651], ["La", 0.2329, 0.4121, 0.5082], ["N", 0.4538, 0.8872, 0.5074], ["O", 0.2453, 0.3191, 0.0547], ["O", 0.8191, 0.8992, 0.5967], ["O", 0.5791, 0.1417, 0.6559], ["Sr", 0.0054, 0.5507, 0.5189], ["Sr", 0.3362, 0.37, 0.197], ["O", 0.5, 0.2801, 0.1511], ["Sr", 0.2194, 0.8151, 0.8214], ["Sr", 0.5782, 0.5254, 0.816], ["Sr", 0.7916, 0.478, 0.3115]]}, "notes_on_the_results": {"known_limit": "Against 12 measured cases on GaN and SiC, ten of this method's conduction edges were within about 0.8 eV, as often high as low. MgO's was about 3 eV too low, and that of an oxide of Al and Ti 1.5 eV too high. So a change in the barrier for electrons between insulators was no better than predicting none. "}, "run_times": ["r²SCAN and HSE06 on the channel's crystal in our DFT code (4 atoms): 11 s on 16 vCPUs (Intel Xeon).", "melt, quench and vibrations of the glass with PET-MAD, 6 runs (100 atoms): 1,934 to 2,288 s each on 4 vCPUs (AMD EPYC).", "r²SCAN relaxation of the glass in our DFT code, 5 runs (100 atoms): 324 to 1,024 s each on 16 vCPUs (Intel Xeon).", "levels of the glass in our DFT code, once with HSE06 and twice with dielectric-dependent PBE0, 5 runs (100 atoms): 386 to 918 s each on 16 vCPUs (AMD EPYC, Intel Xeon).", "r²SCAN relaxation of the glass in our DFT code, with no result: 416 s on 16 vCPUs (Intel Xeon).", "melt and quench of the insulator on the channel with PET-MAD, 10 runs (282 atoms): 1,348 to 2,188 s each on 16 vCPUs (AMD EPYC).", "r²SCAN relaxation of the stack in our DFT code, 10 runs (372 atoms): 575 to 3,133 s each on 16 vCPUs (Intel Xeon)."]}